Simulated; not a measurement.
{"what": "Modifying a surface, as before an etch: added H, on bare Rh(100)", "coverage": "8 H atoms in the cell, which is 7.0 per nm², or 1/2 for each (1×1) cell of the unreconstructed face", "series": "The coverage changes, through 1, 4, 8, 12, 16, 24 and 32 in the cell.", "method": "Plane-wave PAW DFT in our DFT code, with a smooth cutoff centred on 570 eV, a Γ-centred 3×3 mesh, a dipole correction, and Gaussian smearing of 0.2 eV, extrapolated to zero. Slabs and gases were relaxed in r²SCAN+rVV10. RPBE and rev-vdW-DF2 are single points on the r²SCAN+rVV10 structures and lattice, and of those only rev-vdW-DF2 has dispersion. The cell keeps the untreated lattice, so a modified layer can be strained. Energies have no zero-point, thermal or spin–orbit terms, and none is a barrier. Each slab's energy had a search for lower electronic states, spin-polarised ones included. Each gas is the lowest of a few shapes, in each functional's own lowest spin, which needn't be the measured ground state.", "starting_surface": "Rh₈₀, over 114.8 Å². The slab was cut from the bulk crystal, with 5 atomic layers. The lowest 2 are held at the bulk's places.", "search": "Basin hopping with short anneals, on the learned potentials PET-MAD-XS and PET-MAD-S (1.6), which have no spin, tried 16,944 structures, with the added atoms on the surface, in its bonds and beneath it. The lowest structures with other added elements were also tried here, first on a learned potential. The surface's own atoms could move, but none was added or lost. A structure didn't count if a molecule had come off (but for a hydride that hydrogen bonds hold), if two like added atoms had bonded, if one lay among the held atoms, or if it stood over 6 Å above the starting top. DFT calculated 16 of them and relaxed 7, with PET-MAD-S choosing the optimiser's steps. DFT ranked them without spin, apart from the few that had a search for lower states. The lowest in this cell needn't be the real surface's form, nor one that it can reach.", "known_errors": "This kind's check against measurements passed for structures, and missed for energies and levels. In r²SCAN+rVV10, 25 bond lengths of adatoms on metals, Si and Ge were off by a mean 1.3% (0.03 Å), and the commonest site was right in all 30 layers, though for I on Ni(100) the lowest structure was a rebuilt one, and not the measured overlayer. It overbound H, O, Cl and I on metals by a mean 12% of the bond to the free atom (0.41 eV in 14 cases, against a mark of 8%), and by 28% in the four with a halogen. On those 14, rev-vdW-DF2 erred by 12% and RPBE by 5%. They take the lowest calculated coverage, which can be below the measured one. In r²SCAN+rVV10, eight changes of a work function, ionisation energy or electron affinity were off by a mean 38% (0.51 eV, against a mark of 25%), and 11 of 12 measured signs were right. The largest error was 87% (2.6 eV), for O on diamond, where the search found a rebuilt layer that the real surface needn't have. Against nine measured enthalpies of reactions among main-group gases, the bare electronic energies were off by a mean 2% (0.16 eV) in r²SCAN+rVV10, 8% in RPBE, 5% in rev-vdW-DF2 and 2% in HSE06. Against four of tungsten's fluorides, which also lack spin–orbit coupling, r²SCAN+rVV10 overbound by a mean 7% (0.9 eV). Removal energies haven't been checked against measurements, and aren't etch rates. They can jump by several eV between coverages, with how well the hole heals. Of about 1,600 whose remaining atoms another calculation also reached, a fifth were over 10% lower with the rest in its lowest known form. RPBE's removal energies can be far below the others'. In one test each on Si, TiN and HfO₂, relaxing the slabs in RPBE at its own volume raised them by 1, 5 and 19% (up to 0.65 eV), which closed under a fifth of that difference. A second search, twice as hard and from another seed, ended over 0.05 eV a cell above or below the first in 3 of 78 plain overlayers, and in 33 of 76 rebuilt layers. Those 33 differed by a median 3% of the mean reaction energy (0.04 eV), and four by over 10%. On the same structures and one k-point, VASP differed from our DFT code by a mean 0.7% in both 173 reaction energies (0.01 eV) and 100 removal energies (0.03 eV).", "doubts": ["Some of these results are doubtful; see the notes after them."], "lowest_structure_in_r²SCAN+rVV10": "The added atoms lie on the surface, and break none of its back bonds.", "reaction_energies_eV (negative is downhill)": [{"reaction": "1/2 H₂(g) → H(surface)", "mean_from_the_starting_surface": {"r²SCAN+rVV10": -0.64, "RPBE": -0.36, "rev-vdW-DF2": -0.52}, "methods_on_its_sign": "they agree", "mean_from_4_to_8_in_the_cell": {"r²SCAN+rVV10": -0.64, "RPBE": -0.35, "rev-vdW-DF2": -0.51}}, {"reaction": "H(g) → H(surface)", "mean_from_the_starting_surface": {"r²SCAN+rVV10": -2.98, "RPBE": -2.64, "rev-vdW-DF2": -2.95}, "methods_on_its_sign": "they agree"}], "taking_off_an_atom": {"about": "The energy to take one atom of the surface into the gas, alone or with ligands from within 5 Å. PET-MAD-S ranked up to 12 unlike atoms that have enough within that reach, mostly with only their own and the nearest others, and DFT relaxed what the easiest of those left behind. That had no further search, so each value is an upper bound on its reaction's energy in this cell. A lone atom was taken from a modified site. Bonds and moves are net changes, since a like atom can drop into the hole. Only these products were tried.", "from_this_surface": [{"leaves_as": "Rh(g)", "its_unpaired_electrons_in_r²SCAN+rVV10": 3, "energy_eV": {"r²SCAN+rVV10": 6.56, "RPBE": 5.56, "rev-vdW-DF2": 6.88}, "methods_on_the_sign": "they agree", "bonds_cut": {"Rh–Rh": 8, "Rh–H": 2}, "net_bonds_gained_by_the_rest": {"Rh–H": 2}, "atoms_tried": 1, "largest_move_of_the_rest_Å": 1.69}], "from_the_starting_surface": [{"leaves_as": "Rh(g)", "its_unpaired_electrons_in_r²SCAN+rVV10": 3, "energy_eV": {"r²SCAN+rVV10": 6.48, "RPBE": 5.55, "rev-vdW-DF2": 6.83}, "methods_on_the_sign": "they agree", "bonds_cut": {"Rh–Rh": 8}, "atoms_tried": 1, "largest_move_of_the_rest_Å": 0.04, "doubts": ["Some of these results are doubtful; see the notes after them."], "notes_on_the_results": {"doubts": ["In r²SCAN+rVV10 the program warned of: unconfirmed nonmagnetic state."]}}]}, "the_modified_layer": {"about": "All in r²SCAN+rVV10, as means over each group. For the surface's own atoms, two numbers are the values before and after the modification. Bonds are judged by distance. A back bond joins two of the starting surface's atoms, other than H and terminal groups, and counts as broken once it's 25% longer or another atom has gone into it. ICOHP (more negative for a stronger covalent bond, and not a bond energy) and the bond order ICOBI come from our DFT code's own, still provisional projection, and compare only between bonds of the same elements. Bader's charges are left out where their basins are in doubt. Löwdin's depend on the projection, and show only trends.", "added_atoms": [{"atoms": "8 H, bonded to 2 Rh", "height_over_those_Å": 1.13, "Bader_charge_e": -0.16, "Löwdin_charge_e": -0.15, "H–Rh": {"length_Å": 1.752, "ICOHP_eV": -2.18, "ICOBI": 0.34}}], "lowest_and_highest_added_atom_over_the_starting_top_Å": [1.17, 1.17], "mean_distance_to_the_nearest_like_added_atom_Å": {"H": 2.68}, "the_surface's_atoms": [{"atoms": "8 Rh, bonded to 2 H of the added atoms", "rise_Å": 0.05, "Bader_charge_e": [-0.04, 0.09], "change_of_Löwdin_charge_e": 0.11, "back_bonds_an_atom": {"before": 8.0, "kept": 8.0}, "kept_back_bonds": {"to": "Rh", "length_Å": [2.65, 2.667], "ICOHP_eV": [-1.33, -1.18], "ICOBI": [0.267, 0.217]}}], "broken_back_bonds_in_the_cell": 0}, "levels_eV": {"work_function_before_and_after": {"r²SCAN+rVV10": [5.2, 5.48], "RPBE": [4.92, 5.21], "rev-vdW-DF2": [5.38, 5.6]}, "its_change": {"r²SCAN+rVV10": 0.28, "RPBE": 0.29, "rev-vdW-DF2": 0.22}}, "other_structures": {"others_that_r²SCAN+rVV10_relaxed_to_within_0.01_to_0.2_eV_a_cell": 4, "some_with_other_sites_or_bonds (which needn't be the next lowest)": [{"r²SCAN+rVV10_energy_above_this_one_eV_a_cell": 0.62, "added_atoms": "8 H bonded to 3 Rh. Broken bonds of the surface's own: 8. New ones: 8."}]}, "structure": {"about": "Relaxed in r²SCAN+rVV10, in Cartesian Å, and without its 32 deepest atoms.", "cell": [[10.714, 0.0, 0.0], [0.0, 10.714, 0.0], [0.0, 0.0, 27.0]], "added": ["H 6.70 0.00 10.68", "H 1.34 5.36 10.68", "H 6.70 8.04 10.68", "H 6.70 5.36 10.68", "H 1.34 8.04 10.68", "H 6.68 2.68 10.68", "H 1.33 2.68 10.68", "H 1.34 0.00 10.68"], "others": ["Rh 6.70 9.38 9.56", "Rh 6.69 1.34 9.56", "Rh 6.70 4.02 9.56", "Rh 6.70 6.70 9.56", "Rh 1.34 6.70 9.56", "Rh 1.34 9.38 9.56", "Rh 1.34 1.34 9.56", "Rh 1.34 4.02 9.56", "Rh 9.38 6.70 9.50", "Rh 4.02 1.34 9.50", "Rh 9.37 4.02 9.50", "Rh 4.02 9.37 9.50", "Rh 4.02 4.02 9.50", "Rh 9.38 9.38 9.50", "Rh 4.02 6.70 9.50", "Rh 9.37 1.34 9.50", "Rh 8.04 5.36 7.70", "Rh 8.04 8.04 7.70", "Rh 8.04 10.71 7.70", "Rh 5.35 2.68 7.70", "Rh 8.04 2.68 7.70", "Rh 2.69 8.04 7.70", "Rh 2.68 5.36 7.70", "Rh 2.68 10.71 7.70", "Rh 5.35 0.00 7.70", "Rh 10.71 2.68 7.70", "Rh 5.35 5.36 7.70", "Rh 10.71 8.04 7.70", "Rh 10.71 0.00 7.70", "Rh 2.68 2.68 7.70", "Rh 10.71 5.36 7.70", "Rh 5.35 8.04 7.70", "Rh 6.70 1.34 5.80", "Rh 6.70 4.02 5.80", "Rh 6.70 6.70 5.80", "Rh 6.70 9.38 5.80", "Rh 1.34 4.02 5.80", "Rh 1.34 6.70 5.80", "Rh 1.34 9.38 5.80", "Rh 1.34 1.34 5.80", "Rh 4.02 1.34 5.78", "Rh 9.38 6.70 5.78", "Rh 9.37 4.02 5.77", "Rh 4.02 9.37 5.77", "Rh 9.38 9.38 5.77", "Rh 4.02 4.02 5.77", "Rh 9.37 1.34 5.77", "Rh 4.02 6.70 5.77"]}, "notes_on_the_results": {"doubts": ["In r²SCAN+rVV10 the program warned of: unconfirmed nonmagnetic state.", "Of the starting surface: In r²SCAN+rVV10 the program warned of: unconfirmed nonmagnetic state."]}, "run_times": ["r²SCAN+rVV10 relaxation of the starting surface in our DFT code, with other functionals' single points (80 atoms): 3,024 s on 16 vCPUs (AMD EPYC).", "r²SCAN+rVV10 relaxations of a gas in our DFT code, with other functionals' single points, 3 runs (1 to 2 atoms): 29 to 394 s each on 8 vCPUs (AMD EPYC).", "relaxations with the treatment undone, on the learned potential PET-MAD-S (1.6): 12 s on 32 vCPUs (Intel Xeon).", "r²SCAN+rVV10 relaxations of the surfaces that products leave behind, in our DFT code, with other functionals' single points, 2 runs (79 to 87 atoms): 1,570 to 2,991 s each on 32 vCPUs (AMD EPYC).", "basin hopping on the learned potentials PET-MAD-XS and PET-MAD-S (1.6), 2 runs (88 atoms): 1,682 to 2,221 s each on 16 vCPUs (AMD EPYC, Intel Xeon).", "r²SCAN+rVV10 relaxations of a coverage's candidates in our DFT code, with other functionals' single points (88 atoms): 8,260 s on 32 vCPUs (AMD EPYC).", "relaxations with a learned potential, and not DFT (88 atoms): 1 s on one shared H100."]}